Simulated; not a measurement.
{"formula": "BSeF", "space_group": "Pm", "property": "Bader charges", "method": {"name": "r²SCAN+rVV10, with Bader's analysis of the density", "program": "our DFT code", "known_error": "In our tests on over 100 crystals, our DFT code's and VASP's mean charges of an element differed by 0.01 e in the median, and by about 0.3 e at most, in perchlorates, where our DFT code's match a calculation with all the electrons."}, "notes": ["A Bader charge is not an oxidation state: in a salt it's usually smaller, and in an alloy it also counts how the atoms share the space.", "Our own script averages the atoms' charges, and gives any maximum of the density on a bond between two like atoms of a non-metal or metalloid to those atoms.", "The remaining notes are on the crystal's structure and ground state.", "The gap in r²SCAN+rVV10 is typically 20 to 30% too narrow, by our tests."], "caution": "The crystal's structure or ground state is in some doubt; see the notes after the results.", "structure": {"cell": {"a": 4.684, "b": 3.29, "c": 6.113, "beta": 103.75}, "sites": [["B", "1a", 0, 0, 0], ["B", "1b", 0.415, 0.5, 0.724], ["Se", "1a", 0.1279, 0, 0.695], ["Se", "1b", 0.7317, 0.5, 0.03], ["F", "1a", 0.2321, 0, 0.1806], ["F", "1b", 0.5364, 0.5, 0.5447]], "relaxed_in": "r²SCAN+rVV10", "starting_structure": "a calculated one from the Alexandria database"}, "values": {"mean_charges_e": {"B": 1.41, "Se": -0.54, "F": -0.87}, "mean_basin_volumes_Å3": {"B": 4.8, "Se": 26.1, "F": 14.8}}, "ground_state": {"method": "r²SCAN+rVV10", "program": "our DFT code", "energy_above_hull_meV_per_atom": 32, "magnetic_order": "none"}, "notes_on_the_results": {"notes": ["The remaining notes are on the crystal's structure and ground state.", "The crystal's relaxation moved far from the starting structure."]}, "run_times": {"this_property": ["Our DFT code, r²SCAN+rVV10 single point with Bader charges (6 atoms, 384 k-points): 20 s on 4 vCPUs (AMD EPYC)."]}}